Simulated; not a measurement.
{"formula": "KNaZnH4", "space_group": "P2_1/m", "property": "relaxed structure and formation energy", "method": {"name": "r²SCAN", "program": "dft", "known_error": "On compounds other than oxides and halides in our tests, it missed measured formation enthalpies by 0.06 eV per atom and volumes by 1.6% on average. Its competing phases and elements may have used any of our builds. Put on one zero, their energies agreed within 0.13 meV per atom in nine of ten, but about one magnetic run in fifty ended in another state."}, "notes": ["A learned potential took the relaxation's first steps, and DFT finished it. No distortion of lower symmetry was looked for, except any that an order of spins or orbitals brings, so the crystal may be unstable against one.", "The hull is built from a list of measured and predicted phases of these elements, in the same method. Most of those were relaxed by a learned potential and then loosely by DFT, which in a few left the potential's cell as it was.", "The formation energy leaves out zero-point energy, which matters with so much hydrogen.", "A label such as H1 counts that element's sites, in the structure's order.", "The formation energy is relative to bcc K, bcc Na, hcp Zn and H₂ molecules.", "Our list of phases has no other structure of this formula, so none was compared.", "The gap in r²SCAN is typically 20 to 30% too narrow, by our tests."], "structure": {"cell": {"a": 5.043, "b": 5.531, "c": 7.42, "beta": 104.04}, "sites": [["K", "2e", 0.2228, 0.25, 0.1114], ["Na", "2e", 0.8029, 0.25, 0.5032], ["Zn", "2e", 0.3687, 0.25, 0.7067], ["H", "2e", 0.3132, 0.25, 0.4789], ["H", "2e", 0.6934, 0.25, 0.8027], ["H", "4f", 0.2189, 0.009, 0.7624]], "relaxed_in": "r²SCAN", "before_relaxation": {"source": "a calculated one from the Alexandria database", "space_group": "P2_1/m", "cell": {"a": 5.023, "b": 5.511, "c": 7.476, "beta": 102.75}, "sites": [["K", "2e", 0.2192, 0.25, 0.115], ["Na", "2e", 0.7974, 0.25, 0.4932], ["Zn", "2e", 0.369, 0.25, 0.7099], ["H", "2e", 0.2948, 0.25, 0.4807], ["H", "2e", 0.7006, 0.25, 0.7889], ["H", "4f", 0.23, 0.0034, 0.7744]]}}, "values": {"formation_energy_eV_per_atom": -0.279, "energy_above_hull_meV_per_atom": 1, "cohesive_energy_eV_per_atom": 2.1, "band_gap_eV": 4.67, "gap_is_direct": false, "least_direct_gap_eV": 4.88, "density_g_per_cm3": 2.18, "volume_Å3_per_atom": 14.34, "magnetic_order": "none", "dimensions_of_bonding": 3, "is_polar": false, "nearest_neighbours_Å": {"Zn–H": 1.62, "Na–H": 2.42, "K–H": 2.65}, "neighbours": {"K": "10 H at 2.65 to 3.09 Å", "Na": "9 H at 2.42 to 2.84 Å", "Zn": "4 H (1 at 1.62, 2 at 1.63 and 1 at 1.64 Å) [ZnH₄ tetrahedron]", "H1": "1 Zn at 1.64 Å, 4 Na (1 at 2.43, 1 at 2.62 and 2 at 2.84 Å) and 1 K at 2.65 Å", "H2": "1 Zn at 1.62 Å, 1 Na at 2.42 Å and 3 K (2 at 2.85 and 1 at 3.07 Å)", "H3": "1 Zn at 1.63 Å, 2 Na at 2.42 and 2.81 Å and 3 K (1 at 2.91, 1 at 2.98 and 1 at 3.09 Å)"}, "shortest_distances_of_other_pairs_Å": {"Na–Zn": 2.89, "K–Zn": 3.26, "Na–Na": 3.41, "K–Na": 3.59, "K–K": 3.69}, "lowest_mixture_of_other_formulas": [{"formula": "K2ZnH4", "space_group": "Pnma", "share_of_atoms": 0.5, "formation_energy_eV_per_atom": -0.327, "structure_is_from": "the Materials Project"}, {"formula": "Na2ZnH4", "space_group": "Pnma", "share_of_atoms": 0.5, "formation_energy_eV_per_atom": -0.232, "structure_is_by_analogy": true}], "energy_above_that_mixture_meV_per_atom": 1}, "notes_on_the_results": {"notes": ["Through its 9 H, Na shares faces with 2 Na and 1 Zn, edges with 2 Na and 3 Zn, and corners with 4 Na. Through its 4 H, Zn shares a face with 1 Na, and edges with 3 Na. That count leaves out K.", "No moments survive from a start with parallel spins.", "The band gap is indirect, from a point near k = (0, 0.3, 0.5) to a point near k = (0.38, 0.35, −0.07). The least direct gap lies at a point near k = (0.31, 0.29, −0.01). Here k is in the reciprocal axes of the conventional cell."]}, "run_times": {"relaxation_and_ground_state": ["The learned potential PET-MAD, first guess at the structure, which DFT may not use (14 atoms): 11 s on 4 vCPUs (AMD EPYC).", "r²SCAN single point, 2 runs (14 atoms): 15 s (48 k-points, spin-polarised) and 22 s (200 k-points) on 4 vCPUs (Intel Xeon).", "r²SCAN relaxation (14 atoms, 48 k-points, 7 steps): 7 s on 16 vCPUs (Intel Xeon).", "r²SCAN single point with band energies, 2 runs (14 atoms, 54 k-points): 8 s (bands at 68 k-points) and 11 s (bands at 104 k-points) on 16 vCPUs (Intel Xeon).", "r²SCAN single point with band energies (14 atoms, 54 k-points, bands at 60 k-points): 26 s on 4 vCPUs (Intel Xeon).", "Together these used 12 vCPU-minutes."]}}